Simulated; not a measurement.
{"formula": "Cu2TiF8", "space_group": "C2/m", "property": "magnetic ground state among collinear orders", "method": {"name": "r²SCAN+rVV10", "program": "dft", "known_error": "On insulators without a U in our tests, it told rightly whether a magnet has a net moment or is an antiferromagnet in 124 of 135, missed measured ordered moments by 0.4 μB on average, and gave an order to 9 of 22 that really have none. Its competing phases and elements may have used any of our builds. Put on one zero, their energies agreed within 0.13 meV per atom in nine of ten, but about one magnetic run in fifty ended in another state."}, "notes": ["The moments are spins alone, and a site's is that within a sphere whose radius is about 0.4 of its atom's shortest bond.", "A label such as F2 counts that element's sites, in the structure's order.", "Without a U, the gap in r²SCAN+rVV10 of a compound with moments on an open d shell can be several times too narrow."], "caution": "Some of these results are doubtful; see the notes after them.", "values": {"magnetic_order": "antiferromagnetic", "kind_of_order_is_decided_in_this_method": true, "net_moment_μB_per_formula_unit": 0.0, "site_moments_μB": {"Cu": [0.76, -0.76], "F2": [0.15, -0.15]}, "list_of_orders": [{"order": "the ground state's order (spins opposed in none of the Cu–Cu pairs at 2.87 Å, none at 3.72 Å and all at 4.72 Å)", "energy_meV_per_magnetic_atom": -2.3}, {"order": "spins opposed in none of the Cu–Cu pairs at 2.87 Å, all at 3.72 Å and all at 4.72 Å", "energy_meV_per_magnetic_atom": -2.2}, {"order": "spins opposed in none of the Cu–Cu pairs at 2.87 Å, half at 3.72 Å and none at 4.72 Å", "energy_meV_per_magnetic_atom": -1.1}, {"order": "spins opposed in none of the Cu–Cu pairs at 2.87 Å, half at 3.72 Å and all at 4.72 Å", "energy_meV_per_magnetic_atom": -1.0}, {"order": "parallel spins", "energy_meV_per_magnetic_atom": 0}, {"order": "spins opposed in all of the Cu–Cu pairs at 2.87 Å, all at 3.72 Å and all at 4.72 Å", "energy_meV_per_magnetic_atom": 2.5}]}, "structure": {"cell": {"a": 7.922, "b": 7.085, "c": 4.765, "beta": 102.99}, "sites": [["Cu", "4i", 0.3236, 0, 0.5292], ["Ti", "2a", 0, 0, 0], ["F", "4i", 0.171, 0, 0.784], ["F", "4i", 0.4438, 0, 0.2396], ["F", "8j", 0.1289, 0.1764, 0.2533]], "relaxed_in": "r²SCAN+rVV10", "starting_structure": "a calculated one from the Alexandria database"}, "ground_state": {"method": "r²SCAN+rVV10", "program": "dft", "energy_above_hull_meV_per_atom": 85}, "notes_on_the_results": {"notes": ["By their coarse meshes of k-points, the list's energies can be several meV off.", "Spins are parallel out to 3.72 Å, and opposed in all of the Cu–Cu pairs at 4.72 Å and in all at 4.76 Å. The spins form alternating (001) layers, 4.6 Å apart.", "This is the lowest state found from 18 collinear starts. The list's distances and energies, per Cu, are from rougher runs with fewer k-points, on the structure relaxed from parallel spins. With the two compared states relaxed and with the full k-points, this state lies 2.3 meV per Cu below parallel spins. The list leaves out further states, from +0.2 up."]}}